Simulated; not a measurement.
{"formula": "Na3PO4", "space_group": "P-42_1c", "property": "lattice thermal conductivity", "of": {"temperature_K": 300}, "method": {"name": "the phonons' Boltzmann equation with three-phonon, four-phonon and isotope scattering, and wave-like tunnelling between branches, on forces from r²SCAN", "program": "The DFT code, and phono3py 4.13, with our own scripts for the force constants, the four-phonon rates and the isotopes' scattering", "known_error": "In our test of r²SCAN near 300 K on 7 crystals with such strongly damped phonons, it was typically a factor of 1.4 from the measured value, and mostly too low. Our first tests had four-phonon rates from the quartic constants alone. With this record's method, on r²SCAN's or r²SCAN+rVV10's forces from the DFT code, 68 crystals' conductivities near 300 K lay a median of 12% above their measured values, and missed them by a factor of 1.3 on average. Most of those have no molecular ion."}, "notes": ["The crystal is taken as perfectly ordered, and any mixing of its elements on one kind of site, as in a solid solution, would usually lower the conductivity, and greatly if their masses differ widely.", "The conductivity is a mean over directions, for the perfect lattice as it is at 0 K, whether or not that survives to this temperature.", "The force constants were fitted to the forces in 36 randomly displaced supercells, with Born charges found by perturbation theory with r²SCAN.", "The strongest bonds set the cubic forces' share, which says little of a loosely held atom.", "The carriers' medians are weighted by the heat that each mode carries, and that of the free path needn't be the product of the other two. These medians follow whichever modes still carry the heat, so more scattering can raise them.", "Branches are counted from the lowest at each wavevector.", "The phonons' mesh has 63 wavevectors, and a listed mode's share of the heat is that of all its equivalent wavevectors together. The modes nearest Γ also stand for the longer waves that the mesh misses, so their shares, and those of the lowest frequencies, depend on the mesh. The four-phonon rates are sampled at random, so the lifetime and share of a mode that is scattered mostly that way can be far off.", "Tunnelling between branches is in the conductivity, and is left out of the shares of the heat and of the medians.", "An element's sites are numbered in the order in which the structure lists them.", "Wavevectors q are in the reciprocal axes of the conventional cell.", "The remaining notes are on the crystal's structure and ground state.", "The gap in r²SCAN is typically 20 to 30% too narrow, by our tests."], "caution": "Some of these results are doubtful; see the notes after them.", "values": {"conductivity_W_per_m_K": 0.96, "conductivity_by_axis_W_per_m_K": {"a": 0.97, "b": 0.97, "c": 0.95}, "isotopically_pure_conductivity_W_per_m_K": 0.96, "conductivity_in_100_nm_grains_W_per_m_K": 0.95, "conductivity_by_axis_within_one_100_nm_grain_W_per_m_K": {"a": 0.96, "b": 0.96, "c": 0.92}, "frequency_below_which_heat_is_carried_in_100_nm_grains_cm-1": {"50%": 73, "90%": 253}, "percent_of_heat_by_the_lowest_three_branches_in_100_nm_grains": 35, "lattice_thermal_diffusivity_mm2_per_s": 0.38, "isochoric_heat_capacity_MJ_per_m3_K": 2.52, "heat_carriers": {"median_free_path_nm": null, "median_speed_km_per_s": 2.5, "median_lifetime_ps": null, "percent_of_heat_capacity_that_carries_half_the_heat": null}, "frequency_below_which_heat_is_carried_cm-1": {"50%": 73, "90%": 241}, "percent_of_heat_by_frequency_cm-1": {"0 to 200": 88, "200 to 400": 6, "400 to 600": 1, "600 to 800": 0, "800 to 1000": 0, "1000 to 1200": 6}, "percent_of_heat_by_branch": {"1": 17, "2": 15, "3": 5, "4": 7, "5": 4, "6": 1, "7 to 192": 51}, "modes_that_carry_the_most_heat": [{"branch": 7, "at": "q = (1/3, 0, 1/7)", "equivalent_wavevectors": 8, "frequency_cm-1": 73, "speed_km_per_s": 4.8, "lifetime_ps": null, "percent_of_heat": null}, {"branch": 1, "at": "q = (0, 0, 1/7)", "equivalent_wavevectors": 2, "frequency_cm-1": 23, "speed_km_per_s": 3.2, "lifetime_ps": null, "percent_of_heat": null}, {"branch": 2, "at": "q = (0, 0, 1/7)", "equivalent_wavevectors": 2, "frequency_cm-1": 23, "speed_km_per_s": 3.2, "lifetime_ps": null, "percent_of_heat": null}, {"branch": 1, "at": "q = (1/3, 0, 1/7)", "equivalent_wavevectors": 8, "frequency_cm-1": 38, "speed_km_per_s": 2.9, "lifetime_ps": null, "percent_of_heat": null}, {"branch": 2, "at": "q = (1/3, 0, 1/7)", "equivalent_wavevectors": 8, "frequency_cm-1": 40, "speed_km_per_s": 2.8, "lifetime_ps": null, "percent_of_heat": null}, {"branch": 4, "at": "q = (1/3, 1/3, 1/7)", "equivalent_wavevectors": 8, "frequency_cm-1": 60, "speed_km_per_s": 2.9, "lifetime_ps": null, "percent_of_heat": null}, {"branch": 3, "at": "q = (0, 0, 1/7)", "equivalent_wavevectors": 2, "frequency_cm-1": 35, "speed_km_per_s": 4.7, "lifetime_ps": null, "percent_of_heat": null}, {"branch": 8, "at": "q = (1/3, 0, 2/7)", "equivalent_wavevectors": 8, "frequency_cm-1": 89, "speed_km_per_s": 2.9, "lifetime_ps": null, "percent_of_heat": null}], "heat_capacity_weighted_anharmonic_linewidth_percent_of_frequency": 5.3, "cubic_forces_at_classical_thermal_displacements_percent_of_harmonic": 16, "four_phonon_percent_of_heat_carrying_phonons_scattering": 35, "tunnelling_percent_of_conductivity": 70}, "structure": {"cell": {"a": 10.798, "c": 6.703}, "sites": [["Na", "2a", 0, 0, 0], ["Na", "2b", 0, 0, 0.5], ["Na", "4d", 0, 0.5, 0.0525], ["Na", "8e", 0.0352, 0.2569, 0.311], ["Na", "8e", 0.2159, 0.7601, 0.042], ["P", "8e", 0.0148, 0.7358, 0.7714], ["O", "8e", 0.0141, 0.2086, 0.9774], ["O", "8e", 0.0812, 0.8331, 0.6391], ["O", "8e", 0.1038, 0.6241, 0.7981], ["O", "8e", 0.1059, 0.3088, 0.6692]], "relaxed_in": "r²SCAN", "starting_structure": "a calculated one from the Materials Project"}, "ground_state": {"method": "r²SCAN", "program": "dft", "energy_above_hull_meV_per_atom": 0, "magnetic_order": "none"}, "notes_on_the_results": {"notes": ["The isotopes' scattering is by Tamura's formula, with each atom's density of modes from our own sum over 5,208 wavevectors, in place of phono3py's widths.", "The four-phonon rates are our own sum of the golden rule. Beside the quartic constants, their amplitude has the cubic ones in second order, which cancel much of the quartic term where stiff bonds swing.", "Resonances, which the three-phonon rates already count, are subtracted from the four-phonon ones, and a rate that then falls below zero is set to zero.", "The conductivity may not be converged, since the mesh of phonons has only 63 wavevectors.", "In a piezoelectric crystal single modes' lifetimes are sensitive to the dynamical quadrupoles, which are left out. So the listed modes have no lifetimes or shares of the heat, and only the speed is given for the carriers.", "The conductivity would be 24% higher without four-phonon scattering, and unchanged in the relaxation-time approximation.", "Our own correction for the longest sound waves, which phono3py's mesh samples poorly, gives 4% of the conductivity.", "The grains' walls are taken to scatter every phonon. The conductivity in grains includes 0.67 W/(m K) of tunnelling, which was calculated again with the walls' scattering added to the modes' widths. The values by axis within one grain include tunnelling.", "Tunnelling isn't calculated again for the mean values without four-phonon scattering and with one isotope of each element, but is held at 0.67 W/(m K).", "By the fitted force constants, the lowest optical mode at Γ is 38 cm⁻¹, with 78% of its kinetic energy on Na (47% on Na1 and 16% on Na2) and 19% on O (12% on O2); and the lowest mode of the waves that double the cell, at X, is 36 cm⁻¹, with 67% of its kinetic energy on Na (36% on Na1 and 12% on Na2) and 25% on O (11% on O2). Under 40 cm⁻¹ the fit can be off by tens of cm⁻¹, and can hide a weak instability. A mode can be low because its atoms are heavy, so these shares needn't show which atom is held most loosely.", "At 300 K its phonons are strongly damped. Heat then also shifts their frequencies, which is left out, and can change the value by a third or more.", "A separate calculation of its harmonic spectrum, by frozen waves, found no imaginary mode at its own wavevectors."]}, "run_times": {"this_property": ["Drawing of randomly displaced supercells: 9 s on 4 vCPUs (AMD EPYC).", "r²SCAN single point, 40 runs: from 6 s (192 atoms, 1 k-point) to 98 s (320 atoms, 2 k-points) on 16 vCPUs, summing to 21 min.", "r²SCAN DFPT permittivity and Born charges with their ground state (64 atoms, 16 k-points, further k-points of its own for the field's response): 55 s on 16 vCPUs (Intel Xeon).", "phono3py and our own script, phonon Boltzmann transport with three-phonon scattering and randomly sampled four-phonon processes, after a fit of force constants to given forces (64 atoms, 63 three-phonon q-points): 20 min on 16 vCPUs (AMD EPYC).", "Together these used 11 vCPU-hours."]}}